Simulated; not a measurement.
{"formula": "KInW2O8", "space_group": "P-3m1", "property": "phonon spectrum", "method": {"name": "harmonic phonons by finite displacements in r²SCAN", "program": "Our DFT code for the forces and phonopy 4.13 for the interpolation, with our own scripts for the force constants and sums", "known_error": "In our tests of r²SCAN, 11 of 136 crystals with a measured structure had an imaginary mode, and in 7 crystals whose lowest mode was at 20i to 73i cm⁻¹, VASP's lay within 9 cm⁻¹ of it."}, "notes": ["The force constants are from frozen waves at 4 distinct wavevectors, on a superlattice that is at least 11 Å across.", "The LO–TO splitting is from Born charges and ε∞ found by perturbation theory in our DFT code with r²SCAN.", "The zone's boundary is listed only where a wave doubles the cell.", "The dispersion's lines are in the reciprocal axes of the conventional cell, and run from Γ up to the wave that doubles the primitive cell. A point with * is interpolated, which is least sure for the lowest branches, and can make a real mode imaginary. At ζ = 0 the longitudinal modes have their shift for that direction.", "A negative frequency is an imaginary one.", "The values leave out spin–orbit coupling.", "The remaining notes are on the crystal's structure and ground state.", "A real form can lie above another if it is made at high pressure or temperature. DFT can also misrank two forms, as r²SCAN puts rutile above anatase, and hcp Co above bcc.", "In a wide-gap oxide of Ti, V, Nb, Ta, Mo or W, the gap in r²SCAN is typically 0 to 15% below the measured edge of absorption, by our tests."], "caution": "Some of these results are doubtful; see the notes after them.", "values": {"has_imaginary_modes": true, "most_imaginary_frequency_cm-1": -40, "most_imaginary_at": "A", "highest_frequency_cm-1": 1018, "optical_frequencies_at_gamma_cm-1": [42, 51, 51, 58, 58, 108, 119, 132, 132, 132, 132, 153, 194, 194, 216, 296, 296, 318, 318, 333, 338, 338, 340, 340, 346, 812, 812, 855, 855, 902, 937, 1006, 1018], "frequencies_at_zone_boundary_cm-1": {"A": [-40, -40, 30, 30, 42, 43, 94, 94, 108, 113, 113, 113, 138, 138, 166, 206, 206, 212, 296, 296, 301, 301, 335, 335, 345, 352, 352, 368, 811, 811, 856, 856, 936, 968, 1010, 1018], "L": [-31, 42, 52, 72, 77, 92, 100, 110, 123, 127, 129, 148, 151, 170, 182, 195, 207, 219, 265, 282, 283, 305, 320, 329, 339, 343, 350, 362, 812, 854, 878, 900, 905, 978, 1002, 1002], "M": [31, 32, 46, 52, 59, 93, 102, 104, 118, 128, 130, 158, 159, 172, 181, 204, 205, 225, 263, 280, 286, 311, 320, 328, 332, 338, 356, 366, 812, 854, 872, 894, 914, 983, 1002, 1003]}, "dispersion_cm-1": {"(ζ, 0, 0)": {"ζ = 0": [0, 0, 0, 42, 51, 55, 58, 58, 108, 119, 132, 132, 132, 140, 153, 194, 216, 227, 296, 309, 318, 318, 333, 338, 338, 340, 342, 346, 812, 812, 855, 902, 937, 963, 1006, 1018], "ζ = 1/4*": [20, 27, 48, 53, 56, 72, 92, 98, 110, 112, 124, 144, 147, 152, 156, 200, 219, 221, 282, 297, 304, 315, 327, 329, 331, 339, 351, 360, 812, 837, 855, 902, 924, 975, 1003, 1013], "ζ = 1/2": [31, 32, 46, 52, 59, 93, 102, 104, 118, 128, 130, 158, 159, 172, 181, 204, 205, 225, 263, 280, 286, 311, 320, 328, 332, 338, 356, 366, 812, 854, 872, 894, 914, 983, 1002, 1003]}, "(ζ, ζ, 0)": {"ζ = 0": [0, 0, 0, 42, 51, 55, 58, 58, 108, 119, 132, 132, 132, 140, 153, 194, 216, 227, 296, 309, 318, 318, 333, 338, 338, 340, 342, 346, 812, 812, 855, 902, 937, 963, 1006, 1018], "ζ = 1/3*": [21, 49, 49, 86, 86, 97, 101, 101, 117, 117, 117, 156, 174, 182, 182, 200, 200, 220, 264, 289, 290, 290, 326, 326, 331, 342, 342, 372, 835, 835, 876, 902, 902, 992, 997, 997], "ζ = 1/2": [31, 32, 46, 52, 59, 93, 102, 104, 118, 128, 130, 158, 159, 172, 181, 204, 205, 225, 263, 280, 286, 311, 320, 328, 332, 338, 356, 366, 812, 854, 872, 894, 914, 983, 1002, 1003]}, "(0, 0, ζ)": {"ζ = 0": [0, 0, 0, 42, 51, 51, 58, 58, 108, 119, 132, 132, 132, 132, 165, 194, 194, 217, 296, 296, 318, 318, 338, 338, 340, 340, 346, 367, 812, 812, 855, 855, 937, 967, 1009, 1018], "ζ = 1/4*": [-20, -20, 23, 23, 30, 42, 83, 83, 108, 116, 120, 120, 138, 138, 165, 200, 200, 215, 295, 295, 310, 310, 335, 335, 345, 348, 348, 367, 811, 811, 855, 855, 937, 967, 1010, 1018], "ζ = 1/2": [-40, -40, 30, 30, 42, 43, 94, 94, 108, 113, 113, 113, 138, 138, 166, 206, 206, 212, 296, 296, 301, 301, 335, 335, 345, 352, 352, 368, 811, 811, 856, 856, 936, 968, 1010, 1018]}}, "density_of_states": {"bin_width_cm-1": 100, "percent_of_modes": [19, 23, 15, 20, 0, 0, 0, 0, 10, 8, 4], "percent_imaginary": 0.9}, "mean_frequency_cm-1": null, "zero_point_energy_meV_per_atom": null, "vibrational_entropy_J_per_K_mol_atoms": null, "isochoric_heat_capacity_J_per_K_mol_atoms": null}, "structure": {"cell": {"a": 5.853, "c": 7.198}, "sites": [["K", "1a", 0, 0, 0], ["In", "1b", 0, 0, 0.5], ["W", "2d", "1/3", "2/3", 0.2409], ["O", "2d", "1/3", "2/3", 0.9996], ["O", "6i", 0.1659, 0.8341, 0.3187]], "relaxed_in": "r²SCAN", "starting_structure": "a measured one from the Crystallography Open Database"}, "ground_state": {"method": "r²SCAN", "program": "our DFT code", "energy_above_hull_meV_per_atom": 34, "magnetic_order": "none"}, "notes_on_the_results": {"notes": ["There are imaginary modes at 2 of the 4 wavevectors that were calculated. The lowest calculated mode is 40i cm⁻¹ at A. It has 48% of its kinetic energy on O, 34% on K and 18% on W, and moves the atoms mostly perpendicular to c. K moves furthest. So the crystal would distort at 0 K, unless zero-point motion prevents it. Heat can make such a structure stable, which harmonic phonons can't show.", "The optical frequencies at Γ are without the shift of the longitudinal modes, which takes none above the highest.", "The sums over the modes don't count as values, since they need every mode to be real. With every imaginary mode, which is 0.9% of all, taken as a real one of the same size, the sums over the zone give a mean frequency of 352 cm⁻¹, a zero-point energy of 65.4 meV per atom, and at 298 K an entropy of 26.7 and a heat capacity of 19.1 J/(K·mol of atoms). The lowest gap in the spectrum runs from 183 to 194 cm⁻¹.", "The remaining notes are on the crystal's structure and ground state.", "The crystal's relaxation began in space group P-3c1 with 24 atoms in the primitive cell, and ended within 0.03 Å of the higher symmetry of space group P-3m1.", "The crystal lies 34 meV per atom above another structure of this formula, one built by analogy in space group C2/c."]}, "run_times": {"this_property": ["Our DFT code, r²SCAN single point, 13 runs (12 atoms, 4×4×4 k-mesh): 11 to 30 s each on 4 vCPUs, summing to 5.5 min.", "Our DFT code, r²SCAN single point, 29 runs (24 atoms, 32 k-points): 7 to 15 s each on 16 vCPUs (AMD EPYC), summing to 5.2 min.", "Our DFT code, r²SCAN DFPT permittivity and Born charges with their ground state (12 atoms, 4×4×4 k-mesh, further k-points of its own for the field's response): 9 s on 16 vCPUs (AMD EPYC).", "phonopy, phonon spectrum and thermal properties from given force constants (12 atoms): 3 s on 4 vCPUs (AMD EPYC).", "phonopy, phonon density of states from given force constants (12 atoms): 3 s on 4 vCPUs (AMD EPYC).", "phonopy, phonon dispersion from given force constants (12 atoms): 2 s on 4 vCPUs (AMD EPYC).", "Together these used 1.8 vCPU-hours."]}}